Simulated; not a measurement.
{"material": "amorphous SiO₂/largely crystalline HfO₂ with an oxide layer of 50% Dy and 50% Gd, at 3.6×10¹⁴ cations/cm²", "family": "thinner and thicker dipole layers between amorphous silica and largely crystalline hafnia", "design": {"dopant": "Dy", "codopant": "Gd", "share": 50, "cations": 4}, "added_cations_1e14_per_cm2": {"Dy": 1.81, "Gd": 1.81}, "method": "Learned potentials made this structure. NEP89 quenched the two films, and PET-MAD relaxed them, and then, with every mass set to 25 u, melted the middle of the stack at 5000 K, held it at 3200 K for 4.5 ps, cooled it to 1400 K in 9 ps and then to 100 K, and relaxed it. r²SCAN in VASP at 420 eV (PAW, Γ point, dipole correction) then relaxed it for up to 12 steps, towards 0.12 eV/Å. Atoms tagged 0 stayed where the potentials put them, and those tagged 2 moved as one body. A threshold shift is the vacuum step of a blank, which is the same stack with a layer of HfO₂, less this stack's. The learned potential is poor for open 4f shells, so it melted Y in place of Dy, and only the DFT relaxation tells the two apart. There Dy is trivalent, with its 4f electrons held in the core, so their levels are left out of the gap. The learned potential is poor for open 4f shells, so it melted Y in place of Gd, and only the DFT relaxation tells the two apart. There Gd is trivalent, with its 4f electrons held in the core, so their levels are left out of the gap. Our DFT code has no PAW file of Eu, Gd or Yb with 4f in the core, so VASP calculated these cells. The undoped ones are our DFT code's. The blank's layer has as many cations as this one. What HSE06 adds to the blank is taken from a blank with eight. No cell was tested for whether bonds still join the silica to the hafnia.", "check_against_measurements": "At this dose the method failed its check. With La, Al and Y, mean shifts from the blank were 0.165 V off, where predicting no shift gives 0.166, though the three came out in the measured order. From the stack with no layer, which wasn't the check's zero, they were 0.05 V off. The measured values were interpolated or scaled from other doses, and the other elements and quantities are unchecked at this one. Measured with Dy alone, in other stacks: about −0.25 V from a 1 nm cap, of which an unknown share reached the interface (Van Elshocht et al., Journal of Vacuum Science and Technology B 27, 209, 2009). Measured with Gd alone, in other stacks: about −0.35 V from a cap of unknown dose, though +0.11 V without the gate's silicon overlayer (Caraveo-Frescas et al., Applied Physics Letters, 2012).", "limits": "There is no silicon channel, gate metal or fixed charge, and the layer was put at the interface by hand. The potentials have no explicit long-range electrostatics. PET-MAD's energies favour large dipoles more than r²SCAN's do, so it probably exaggerates differences between layers. The slab's free faces can set its gap. The melt's height is fixed by an assumed volume for each oxide, which the added thickness mostly repeats.", "note": "This is one small glass. Its step scatters from glass to glass by 0.6 to 1.2 V, depending on the layer, so only the mean of many is a prediction. A state's shares are of its weight inside VASP's PAW spheres, and another division would give other shares.", "caution": "Some of these results are doubtful; see the notes after them.", "zero_of_the_shifts": "The blank only adds HfO₂ to HfO₂, which should shift nothing, yet its vacuum step lies 0.21 ± 0.05 V from that of the stack with no layer, for an unknown cause. So the zero of these shifts is unsure by about that much, and those from the blank were mostly more negative than the measured ones.", "threshold_shift_of_all_cells_V": {"mean": -0.305, "standard_error": 0.072, "cells": 127, "mean_from_the_stack_with_no_layer": -0.09}, "r2SCAN": {"vacuum_step_hafnia_less_silica_eV": -1.434, "slab_gap_eV": 4.355, "highest_filled_state_shares": {"Si": 0.0, "O": 0.93, "Hf": 0.05, "Dy": 0.0, "Gd": 0.02}, "lowest_empty_state_shares": {"Si": 0.0, "O": 0.15, "Hf": 0.85, "Dy": 0.0, "Gd": 0.0}, "threshold_shift_V": -0.097, "largest_force_left_eV_per_angstrom": 0.163, "dopants": {"Dy": {"effective_coordination_number": 5.33, "oxygen_bond_angstrom": 2.266, "share_of_its_oxygens_on_Si": 0.27, "share_of_its_oxygens_on_Hf": 0.73}, "Gd": {"effective_coordination_number": 4.71, "oxygen_bond_angstrom": 2.262, "share_of_its_oxygens_on_Si": 0.33, "share_of_its_oxygens_on_Hf": 0.89}}, "Si_O_Si_bridges": 45, "oxygens_on_one_Si": 6, "O_O_bonds": 0}, "structure_from_the_learned_potentials": {"cell_angstrom": [10.5, 10.5, 28.0], "elements": "Si O O Si O O O O O O O O O O Si O O O O Si O Si O Si O O O Si O O Si O Si Si O O O O O Si O O Si Si Si Si Si O O O O O O Si Si O O O Si Si Si Si O O O O O O Si Si O O O O Hf O O Hf Hf O O Hf O O O O O Hf Hf O O Hf Hf O O Hf O O O O O Hf O O O Hf Hf Hf O O Hf O O O Hf O O O O O O O O Hf O Hf Hf Hf Hf O O O O O O O O Hf Hf Hf Hf O O O O O O O Dy O O Gd Dy Gd", "tags": "1001111100110100100000001010110110011001000101000001100100111100111110012212212222211111122211212111212122211212122211221122112121112212122211111111111111", "positions_angstrom": [[4.959, 5.134, 9.866], [6.033, 1.217, 6.382], [3.886, 8.082, 8.698], [3.65, 3.388, 10.872], [1.662, 0.48, 13.436], [1.325, 5.889, 11.839], [10.244, 0.938, 9.568], [5.31, 3.69, 10.627], [4.447, 2.524, 8.109], [1.002, 2.716, 5.345], [3.384, 3.314, 12.429], [6.492, 0.494, 12.068], [8.086, 0.843, 8.068], [1.721, 7.848, 10.017], [3.244, 1.565, 8.638], [6.092, 9.52, 7.914], [0.486, 3.249, 11.05], [9.304, 9.105, 8.117], [6.905, 5.936, 6.111], [1.547, 9.244, 5.949], [5.449, 5.414, 8.361], [9.769, 4.477, 8.578], [0.288, 3.91, 7.478], [2.596, 6.413, 6.072], [8.611, 0.094, 13.334], [10.462, 9.365, 5.67], [8.387, 9.995, 10.527], [6.982, 0.121, 7.084], [5.462, 5.852, 13.328], [3.332, 4.81, 10.035], [2.14, 1.703, 5.96], [9.44, 4.927, 12.351], [5.065, 6.937, 12.22], [4.805, 9.402, 8.885], [7.857, 9.764, 6.016], [9.037, 3.23, 9.28], [3.487, 7.358, 12.08], [8.753, 5.523, 7.888], [1.642, 5.239, 5.474], [3.231, 0.24, 13.909], [5.622, 3.816, 6.209], [9.032, 7.354, 6.053], [8.516, 5.862, 6.324], [8.102, 0.469, 11.835], [4.952, 2.414, 6.558], [1.235, 9.449, 13.943], [9.152, 8.893, 6.482], [4.192, 6.049, 6.052], [2.104, 0.169, 5.408], [2.278, 7.878, 5.367], [9.487, 4.816, 5.463], [3.011, 2.067, 10.143], [1.142, 8.405, 12.664], [5.515, 5.344, 6.725], [2.284, 7.912, 8.449], [5.258, 9.482, 10.395], [2.138, 6.531, 7.627], [2.01, 1.713, 7.596], [9.04, 10.432, 9.065], [1.924, 7.382, 11.601], [0.155, 4.882, 11.308], [9.829, 2.323, 10.372], [3.814, 0.082, 8.476], [1.738, 9.137, 7.552], [10.406, 5.375, 9.772], [8.727, 1.914, 11.498], [5.495, 6.394, 10.739], [4.049, 10.325, 12.572], [5.414, 9.798, 11.947], [0.465, 4.179, 5.888], [3.65, 2.209, 5.61], [5.9, 8.354, 12.604], [7.331, 10.037, 22.588], [2.083, 3.026, 22.606], [7.347, 8.315, 18.401], [2.083, 10.031, 22.594], [4.526, 6.523, 22.655], [10.13, 9.926, 17.228], [5.955, 3.026, 21.114], [9.77, 3.03, 22.652], [7.33, 3.034, 22.582], [0.71, 10.032, 21.122], [9.772, 6.534, 22.646], [6.095, 6.552, 19.002], [8.728, 9.965, 18.735], [0.875, 9.99, 18.988], [0.9, 4.789, 16.865], [10.221, 2.982, 16.966], [2.106, 4.902, 18.488], [2.083, 6.534, 22.604], [4.526, 3.021, 22.65], [0.712, 3.033, 21.131], [7.782, 4.672, 18.542], [6.437, 1.657, 16.75], [10.095, 4.781, 20.836], [2.096, 8.244, 18.522], [2.119, 8.279, 20.642], [6.19, 10.101, 18.782], [3.83, 1.736, 17.615], [0.881, 1.163, 16.995], [7.367, 8.281, 20.637], [5.024, 6.218, 17.274], [10.094, 8.282, 20.83], [8.638, 6.574, 18.467], [2.122, 4.784, 20.649], [8.625, 8.282, 22.219], [3.375, 1.274, 22.227], [2.213, 1.095, 18.488], [0.712, 8.146, 17.096], [7.369, 4.789, 20.633], [7.592, 1.216, 18.484], [4.526, 10.024, 22.652], [4.041, 4.494, 18.38], [9.772, 10.032, 22.645], [8.622, 1.281, 22.216], [7.366, 1.282, 20.63], [6.833, 10.1, 15.207], [3.163, 6.759, 17.739], [10.094, 1.285, 20.832], [4.839, 1.275, 20.831], [4.4, 4.5, 15.821], [8.959, 4.647, 16.798], [4.844, 4.778, 20.839], [3.375, 8.273, 22.228], [6.32, 3.006, 18.988], [9.884, 6.514, 16.843], [8.622, 4.781, 22.219], [7.802, 1.372, 14.99], [5.956, 10.027, 21.12], [8.905, 2.888, 18.577], [6.92, 3.013, 14.25], [2.745, 9.317, 14.714], [2.119, 1.286, 20.642], [4.842, 8.275, 20.837], [9.529, 2.735, 15.066], [7.332, 6.533, 22.598], [1.25, 3.021, 18.857], [0.713, 6.532, 21.127], [5.961, 6.528, 21.125], [3.378, 4.775, 22.232], [5.087, 3.201, 17.229], [3.255, 9.781, 18.011], [6.49, 4.809, 17.071], [8.654, 8.456, 16.736], [0.946, 6.476, 19.069], [5.845, 8.027, 16.912], [9.136, 6.575, 14.988], [10.434, 9.419, 14.916], [4.992, 10.298, 16.6], [8.85, 1.011, 16.749], [4.128, 1.138, 14.876], [8.307, 8.631, 14.539], [4.886, 3.827, 13.824], [8.62, 4.534, 14.238]]}, "structure_after_r2SCAN": {"cell_angstrom": [10.5, 10.5, 28.0], "elements": "Si O O Si O O O O O O O O O O Si O O O O Si O Si O Si O O O Si O O Si O Si Si O O O O O Si O O Si Si Si Si Si O O O O O O Si Si O O O Si Si Si Si O O O O O O Si Si O O O O Hf O O Hf Hf O O Hf O O O O O Hf Hf O O Hf Hf O O Hf O O O O O Hf O O O Hf Hf Hf O O Hf O O O Hf O O O O O O O O Hf O Hf Hf Hf Hf O O O O O O O O Hf Hf Hf Hf O O O O O O O Dy O O Gd Dy Gd", "tags": "1001111100110100100000001010110110011001000101000001100100111100111110012212212222211111122211212111212122211212122211221122112121112212122211111111111111", "positions_angstrom": [[4.921, 5.14, 9.849], [6.033, 1.217, 6.382], [3.886, 8.082, 8.698], [3.497, 3.439, 10.828], [1.642, 0.509, 13.431], [1.289, 5.9, 11.84], [10.26, 0.931, 9.55], [5.198, 3.718, 10.704], [4.447, 2.524, 8.109], [1.002, 2.716, 5.345], [3.17, 3.391, 12.366], [6.561, 0.469, 12.074], [8.086, 0.843, 8.068], [1.731, 7.837, 10.008], [3.244, 1.565, 8.638], [6.092, 9.52, 7.914], [0.534, 3.238, 11.013], [9.304, 9.105, 8.117], [6.905, 5.936, 6.111], [1.547, 9.244, 5.949], [5.449, 5.414, 8.361], [9.769, 4.477, 8.578], [0.288, 3.91, 7.478], [2.596, 6.413, 6.072], [8.676, -0.258, 13.179], [10.462, 9.365, 5.67], [8.378, 9.94, 10.438], [6.982, 0.121, 7.084], [5.535, 5.809, 13.255], [3.282, 4.843, 9.946], [2.14, 1.703, 5.96], [9.373, 4.839, 12.184], [5.099, 6.91, 12.179], [4.805, 9.402, 8.885], [7.857, 9.764, 6.016], [9.042, 3.235, 9.319], [3.518, 7.288, 12.048], [8.753, 5.523, 7.888], [1.642, 5.239, 5.474], [3.231, 0.413, 13.874], [5.622, 3.816, 6.209], [9.032, 7.354, 6.053], [8.516, 5.862, 6.324], [8.166, 0.342, 11.777], [4.952, 2.414, 6.558], [1.303, 9.441, 13.912], [9.152, 8.893, 6.482], [4.192, 6.049, 6.052], [2.104, 0.169, 5.408], [2.278, 7.878, 5.367], [9.487, 4.816, 5.463], [2.958, 2.077, 10.122], [1.284, 8.439, 12.617], [5.515, 5.344, 6.725], [2.284, 7.912, 8.449], [5.238, 9.532, 10.399], [2.138, 6.531, 7.627], [2.01, 1.713, 7.596], [9.06, 10.435, 9.029], [1.96, 7.355, 11.573], [0.164, 4.875, 11.257], [9.859, 2.304, 10.378], [3.814, 0.082, 8.476], [1.738, 9.137, 7.552], [10.473, 5.375, 9.721], [8.813, 1.814, 11.541], [5.509, 6.389, 10.688], [4.115, 10.405, 12.608], [5.439, 9.804, 11.95], [0.465, 4.179, 5.888], [3.65, 2.209, 5.61], [5.91, 8.328, 12.532], [7.25, 9.407, 22.18], [2.002, 2.396, 22.198], [7.303, 7.71, 18.041], [2.003, 9.4, 22.185], [4.446, 5.893, 22.246], [10.057, 9.385, 16.922], [5.875, 2.396, 20.706], [9.69, 2.4, 22.244], [7.25, 2.403, 22.174], [0.63, 9.401, 20.714], [9.692, 5.903, 22.237], [6.047, 5.855, 18.608], [8.625, 9.389, 18.413], [0.81, 9.387, 18.618], [0.848, 4.18, 16.507], [10.156, 2.394, 16.682], [2.055, 4.284, 18.109], [2.002, 5.903, 22.196], [4.446, 2.391, 22.241], [0.632, 2.402, 20.723], [7.626, 4.068, 18.152], [6.355, 1.071, 16.418], [10.015, 4.151, 20.428], [2.018, 7.628, 18.151], [2.039, 7.648, 20.234], [6.098, 9.491, 18.406], [3.83, 1.071, 17.33], [0.835, 0.599, 16.663], [7.287, 7.65, 20.229], [4.943, 5.593, 16.869], [10.013, 7.652, 20.422], [8.538, 5.997, 18.122], [2.042, 4.153, 20.241], [8.545, 7.651, 21.811], [3.294, 0.643, 21.819], [2.173, 0.484, 18.128], [0.651, 7.58, 16.73], [7.288, 4.158, 20.225], [7.496, 0.668, 18.137], [4.445, 9.393, 22.244], [3.937, 3.787, 17.868], [9.692, 9.401, 22.237], [8.542, 0.651, 21.808], [7.285, 0.652, 20.222], [6.756, 9.59, 14.903], [3.119, 6.133, 17.477], [10.014, 0.654, 20.424], [4.759, 0.644, 20.422], [4.302, 4.226, 15.414], [8.913, 4.084, 16.509], [4.764, 4.147, 20.431], [3.294, 7.643, 21.82], [6.218, 2.393, 18.59], [9.872, 5.935, 16.607], [8.542, 4.151, 21.811], [7.685, 0.919, 14.767], [5.876, 9.397, 20.711], [8.808, 2.309, 18.246], [6.833, 2.623, 14.079], [2.851, 9.467, 14.721], [2.038, 0.656, 20.234], [4.762, 7.645, 20.428], [9.451, 2.185, 14.791], [7.252, 5.902, 22.19], [1.163, 2.415, 18.486], [0.633, 5.902, 20.719], [5.881, 5.897, 20.716], [3.297, 4.144, 21.824], [4.913, 2.569, 16.591], [3.195, 9.154, 17.74], [6.376, 4.129, 16.647], [8.594, 7.932, 16.42], [0.828, 5.857, 18.65], [5.774, 7.438, 16.594], [9.134, 6.096, 14.781], [10.475, 9.152, 14.788], [4.958, 9.631, 16.42], [8.788, 0.469, 16.456], [4.081, 1.491, 14.709], [8.288, 8.158, 14.23], [4.949, 3.697, 13.472], [8.606, 4.067, 14.041]]}, "notes_on_the_results": {"known_limit": "Where our DFT code holds a lanthanide's 4f shell in the core, it uses pslibrary's PAW files with an added f projector. That projector was set by agreement with VASP, so a repeat in VASP isn't wholly independent. "}, "run_times": ["melt and quench of 2 cells with the learned potential PET-MAD, 64 runs (154 atoms): 1,922 to 4,210 s each on 4 vCPUs (AMD EPYC, Intel Xeon).", "r²SCAN relaxation in VASP, 128 runs (154 atoms): 624 to 10,352 s each on 16 vCPUs (AMD EPYC, Intel Xeon).", "HSE06 single point in VASP, 4 runs (154 atoms): 999 to 1,909 s each on 16 vCPUs (AMD EPYC, Intel Xeon)."]}